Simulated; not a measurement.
{"formula": "Ni(OH)2", "space_group": "P-3m1", "property": "effective masses", "method": {"name": "r²SCAN+U+rVV10 without spin–orbit coupling or phonons, as the bare bands' conductivity masses, averaged over each edge's carriers at 300 K", "program": "The DFT code and BoltzTraP2 26.3.1", "known_error": "We have no test on magnets, whose masses depend strongly on the functional and the U."}, "notes": ["A carrier's mass is the harmonic mean over directions.", "The distance to the next band is the least at one k-point, among the states within 0.1 eV of the edge.", "The moments are held in their order, which a real crystal may have lost at 300 K. Another order, even of nearly the same energy, can halve or double a heavy mass.", "Values are capped at 50 mₑ. A heavier mass is only rough, and the interpolation's noise can make it far too light.", "These masses can depend strongly on the U, and with the same U two codes differed by a quarter in one of our tests. Real carriers in such a crystal may hop as small polarons, which are left out.", "The remaining notes are on the crystal's structure and ground state.", "In our tests on oxides of divalent Mn or Ni, the gap in r²SCAN with a U was mostly too narrow, by up to 1.8 eV.", "r²SCAN+U+rVV10 can choose the wrong magnetic order, or give one to a crystal that really has none."], "values": {"electron_mass_mₑ": 0.42, "electron_masses_by_direction_mₑ": {"in the ab plane": 0.4, "along c": 0.47}, "electron_density_of_states_mass_mₑ": 0.41, "effective_density_of_conduction_states_at_300_K_per_cm3": 6.6e+18, "distance_to_the_next_conduction_band_of_its_spin_eV": 0.82, "hole_mass_mₑ": 2.8, "hole_masses_by_direction_mₑ": {"in the ab plane": 1.9, "along c": "over 50"}, "hole_density_of_states_mass_mₑ": 6.5, "effective_density_of_valence_states_at_300_K_per_cm3": 4.1e+20, "distance_to_the_next_valence_band_of_its_spin_eV": 0.0}, "structure": {"cell": {"a": 3.124, "c": 4.474}, "sites": [["Ni", "1a", 0, 0, 0], ["O", "2d", "1/3", "2/3", 0.2267], ["H", "2d", "1/3", "2/3", 0.4421]], "relaxed_in": "r²SCAN+U+rVV10 (U = 2.4 eV on Ni)", "starting_structure": "a calculated one from the Materials Project"}, "ground_state": {"method": "r²SCAN+U+rVV10", "program": "dft", "energy_above_hull_meV_per_atom": 0, "magnetic_order": "antiferromagnetic"}, "notes_on_the_results": {"notes": ["Holes: 1.88 mₑ in the ab plane and 670 along c, with a harmonic mean of 2.82. Their density-of-states mass, with all bands and valleys, is 6.48 mₑ. Two bands of one spin meet at the edge.", "The magnetic cell is twice as large as the crystal's primitive cell. That folds the bands, so the next band can be the same one, brought from another wavevector."]}, "run_times": {"this_property": ["r²SCAN+U+rVV10 single point with band energies, 5 runs (10 atoms, 576 k-points, spin-polarised): from 6 s (bands at 91 k-points) to 11 s (bands at 320 k-points) on 16 vCPUs (AMD EPYC), summing to 41 s.", "BoltzTraP2, band interpolation and Boltzmann transport (10 atoms, 6 bands, 426 irreducible k-points): 20 s on 4 vCPUs (AMD EPYC).", "Together these used 12 vCPU-minutes."]}}